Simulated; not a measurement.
{"formula": "Mg2TiO4", "space_group": "P4_122", "property": "Bader charges", "method": {"name": "r²SCAN, with Bader's analysis of the density", "program": "our DFT code", "known_error": "In our tests on over 100 crystals, our DFT code's and VASP's mean charges of an element differed by 0.01 e in the median, and by about 0.3 e at most, in perchlorates, where our DFT code's match a calculation with all the electrons."}, "notes": ["A Bader charge is not an oxidation state: in a salt it's usually smaller, and in an alloy it also counts how the atoms share the space.", "Our own script averages the atoms' charges, and gives any maximum of the density on a bond between two like atoms of a non-metal or metalloid to those atoms.", "The remaining notes are on the crystal's structure and ground state.", "In a wide-gap oxide of Ti, V, Nb, Ta, Mo or W, the gap in r²SCAN is typically 0 to 15% below the measured edge of absorption, by our tests."], "structure": {"cell": {"a": 5.978, "c": 8.395}, "sites": [["Mg", "4a", 0, 0.2484, 0], ["Mg", "4c", 0.2521, 0.2521, 0.375], ["Ti", "4b", 0.5, 0.2365, 0], ["O", "8d", 0.0265, 0.2627, 0.7523], ["O", "8d", 0.2607, 0.4831, 0.9834]], "relaxed_in": "r²SCAN", "starting_structure": "a calculated one from the Materials Cloud three-dimensional crystals database, as copied in the data set Massive Atomic Diversity"}, "values": {"mean_charges_e": {"Mg": 1.75, "Ti": 2.34, "O": -1.46}, "mean_basin_volumes_Å3": {"Mg": 4.9, "Ti": 6.8, "O": 14.6}}, "ground_state": {"method": "r²SCAN", "program": "our DFT code", "energy_above_hull_meV_per_atom": 5, "magnetic_order": "none"}, "run_times": {"this_property": ["Our DFT code, r²SCAN single point with Bader charges (28 atoms, 150 k-points): 37 s on 4 vCPUs (AMD EPYC)."]}}